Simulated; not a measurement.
{"formula": "Ba3Ho4O9", "space_group": "R32", "property": "relaxed structure and formation energy", "method": {"name": "r²SCAN", "program": "our DFT code", "known_error": "On compounds of trivalent lanthanides with 4f in the core in our tests, it missed measured volumes by 1.5% and five formation enthalpies by 0.1 eV per atom on average. Its competing phases and elements may have used one too. Put on one zero, their energies agreed within 0.13 meV per atom in nine of ten, but about one magnetic run in fifty ended in another state."}, "notes": ["A learned potential took the relaxation's first steps, and DFT finished it. No distortion of lower symmetry was looked for, except any that an order of spins or orbitals brings, so the crystal may be unstable against one.", "The hull is built from a list of measured and predicted phases of these elements, in the same method. Most of those were relaxed by a learned potential and then loosely by DFT, which in a few left the potential's cell as it was.", "A label such as Ba1 counts that element's sites, in the structure's order.", "The formation energy is relative to bcc Ba, hcp Ho (taken without spin, though weak 5d moments would lower that metal by about 20 meV per atom in r²SCAN with 4f frozen) and O₂ molecules.", "Ho is calculated as trivalent, with its 4f electrons held in the core, so their moment and levels are left out. Its PAW file is pslibrary's, regenerated with an added f projector that was set by agreement with VASP.", "Holding 4f in the core leaves false steps in formation energy from one lanthanide to the next. In our tests against measurement, and relative to La₂O₃, the sesquioxides in plain r²SCAN are bound too weakly by 0.4 eV for each Pr, 0.25 for Nd and 0.1 for Sm, and too strongly by up to 0.1 for Tb to Er and 0.2 for Tm. Gd's and Lu's, with 4f in the valence, are 0.15 and 0.2 too weak on that scale. The steps are smaller in alloys. The energy above the hull mostly cancels these steps. A frozen 4f shell overstates the lanthanides' contraction. In our r²SCAN tests against measured cells, insulators' volumes were typically 2% too large with Pr or Nd and 1 to 2% too small with Dy to Tm, against 0.5% too large with Y, La or Lu.", "The gap in r²SCAN is usually too narrow, but the 4f levels that are left out, above all Pr's and Tb's, can really lie inside a wide gap, and make the real one narrower still."], "structure": {"cell": {"a": 6.066, "c": 25.263}, "sites": [["Ba", "3a", 0, 0, 0], ["Ba", "6c", 0, 0, 0.4174], ["Ho", "6c", 0, 0, 0.1568], ["Ho", "6c", 0, 0, 0.2819], ["O", "9d", 0.4393, 0, 0], ["O", "18f", 0.0135, 0.5643, 0.4438]], "relaxed_in": "r²SCAN", "before_relaxation": {"source": "a calculated one from the Materials Project", "space_group": "R3", "cell": {"a": 6.079, "c": 25.305}, "sites": [["Ba", "3a", 0, 0, 0], ["Ba", "3a", 0, 0, 0.1645], ["Ba", "3a", 0, 0, 0.5778], ["Ho", "3a", 0, 0, 0.3007], ["Ho", "3a", 0, 0, 0.4257], ["Ho", "3a", 0, 0, 0.7391], ["Ho", "3a", 0, 0, 0.8646], ["O", "9b", 0.0141, 0.5652, 0.0271], ["O", "9b", 0.1119, 0.3347, 0.9158], ["O", "9b", 0.1249, 0.7803, 0.4729]]}}, "values": {"formation_energy_eV_per_atom": -3.511, "energy_above_hull_meV_per_atom": 24, "band_gap_eV": 3.83, "gap_is_direct": true, "least_direct_gap_eV": 3.83, "density_g_per_cm3": 7.52, "volume_Å3_per_atom": 16.77, "magnetic_order_without_4f_moments": "none", "dimensions_of_bonding": 3, "is_polar": false, "nearest_neighbours_Å": {"Ho–O": 2.19, "Ba–O": 2.66}, "neighbours": {"Ba1": "12 O (3 at 2.66, 6 at 3.35 and 3 at 3.40 Å) [distorted BaO₁₂ cuboctahedron]", "Ba2": "9 O (3 at 2.77, 3 at 2.78 and 3 at 3.45 Å) and 1 Ho at 3.42 Å", "Ho1": "6 O (3 at 2.19 and 3 at 2.39 Å) [HoO₆ trigonal prism]", "Ho2": "6 O (3 at 2.21 and 3 at 2.27 Å) [HoO₆ octahedron, angles 82 to 95°]", "O1": "2 Ho at 2.21 Å (161° apart) and 4 Ba (1 at 2.66, 2 at 2.78 and 1 at 3.40 Å)", "O2": "3 Ho (1 at 2.19, 1 at 2.27 and 1 at 2.39 Å) and 3 Ba (1 at 2.77, 1 at 3.35 and 1 at 3.45 Å)"}, "shortest_distances_of_other_pairs_Å": {"Ho–Ho": 3.16}, "lowest_mixture_of_other_formulas": [{"formula": "BaHo2O4", "space_group": "Pnma", "share_of_atoms": 0.875, "formation_energy_eV_per_atom": -3.637, "structure_is_from": "the Materials Project"}, {"formula": "BaO", "space_group": "Fm-3m", "share_of_atoms": 0.125, "formation_energy_eV_per_atom": -2.759, "structure_is_from": "the Materials Project"}], "energy_above_that_mixture_meV_per_atom": 16}, "measured": ["Measured on Ba3Ho4O9 (R3): volume 16.86 Å³/atom (diffraction)."], "notes_on_the_results": {"notes": ["The crystal's relaxation began in space group R3 with 16 atoms in the primitive cell, and ended within 0.03 Å of the higher symmetry of space group R32.", "Through its 12 O, Ba1 shares faces with 6 Ba and 8 Ho, and corners with 6 Ba and 6 Ho. Through its 9 O, Ba2 shares faces with 3 Ba and 4 Ho, edges with 6 Ho, and corners with 9 Ba. Through its 6 O, Ho1 shares faces with 1 Ba and 1 Ho, edges with 6 Ba and 3 Ho, and corners with 3 Ba and 3 Ho (Ho–O–Ho 160°). Through its 6 O, Ho2 shares faces with 7 Ba and 1 Ho, and corners with 6 Ho (Ho–O–Ho 160 to 161°).", "The crystal lies 24 meV per atom above another structure of this formula, one from our own calculations in space group R-3c. That structure has a formation energy of −3.535 eV per atom and 16.7 Å³ per atom, and is listed with 32 atoms in its primitive cell. On its own mesh of k-points, that structure's gap is 4.4 eV in r²SCAN.", "No moments survive from a start with parallel spins.", "The band gap is direct, at Γ."]}, "run_times": {"relaxation_and_ground_state": ["Our DFT code, r²SCAN single point (16 atoms, 49 k-points, spin-polarised): 29 s on 4 vCPUs (AMD EPYC).", "Our DFT code, r²SCAN relaxation, 2 runs (16 atoms): 12 s (196 k-points, 2 steps) and 16 s (49 k-points, 11 steps) on 16 vCPUs (AMD EPYC).", "Our DFT code, r²SCAN single point with band energies (16 atoms, 49 k-points, bands at 50 k-points): 10 s on 16 vCPUs (AMD EPYC).", "Our DFT code, r²SCAN single point with band energies (16 atoms, 49 k-points, bands at 3 k-points): 20 s on 4 vCPUs (AMD EPYC).", "Together these used 13 vCPU-minutes."]}}